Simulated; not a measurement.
{"formula": "Ca3Mg4Ge4", "space_group": "Immm", "property": "Bader charges", "method": {"name": "r²SCAN, with Bader's analysis of the density", "program": "our DFT code", "known_error": "In our tests on over 100 crystals, our DFT code's and VASP's mean charges of an element differed by 0.01 e in the median, and by about 0.3 e at most, in perchlorates, where our DFT code's match a calculation with all the electrons."}, "notes": ["Sites are numbered by element in the order of the structure's list, and are given only where an element's atoms differ by 0.05 e or more.", "A Bader charge is not an oxidation state: in a salt it's usually smaller, and in an alloy it also counts how the atoms share the space.", "Our own script averages the atoms' charges, and gives any maximum of the density on a bond between two like atoms of a non-metal or metalloid to those atoms.", "Electrons between the atoms, as in an electride, count as an atom's unless the density has a maximum there."], "values": {"mean_charges_e": {"Ca": 1.36, "Mg": 1.49, "Ge": -2.51}, "charges_of_unlike_sites_e": {"Ca1": 1.41, "Ca2": 1.33, "Ge1": -2.05, "Ge2": -2.97}, "mean_basin_volumes_Å3": {"Ca": 15.1, "Mg": 7.4, "Ge": 42.8}}, "structure": {"cell": {"a": 4.483, "b": 7.336, "c": 14.952}, "sites": [["Ca", "2a", 0, 0, 0], ["Ca", "4j", 0.5, 0, 0.3866], ["Mg", "8l", 0, 0.2985, 0.3281], ["Ge", "4h", 0, 0.1806, 0.5], ["Ge", "4i", 0, 0, 0.2173]], "relaxed_in": "r²SCAN", "starting_structure": "a calculated one from the Alexandria database"}, "ground_state": {"method": "r²SCAN", "program": "our DFT code", "energy_above_hull_meV_per_atom": 19, "magnetic_order": "none"}, "run_times": {"this_property": ["Our DFT code, r²SCAN single point with Bader charges (11 atoms, 432 k-points): 12 s on 16 vCPUs (AMD EPYC)."]}}